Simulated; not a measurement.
{"material": "amorphous Zr₀.₈Mg₀.₂O₁.₈ on 4H-SiC", "family": "amorphous insulators on GaN and silicon carbide", "design": {"channel": "4H-SiC", "host": "Zr", "guest": "Mg", "share": 0.2, "nitrogen": 0}, "what": "one periodic stack of partly crystallised Zr₀.₈Mg₀.₂O₁.₈ and 4H-SiC(0001), with two interfaces", "formula": "Mg7Zr28C120H24O75Si120", "method": "Quenched from the melt with the learned potential PET-MAD, and partly relaxed in r²SCAN with the channel's inner planes held. The barriers use this stack's line-up, HSE06 edges for the channel, and dielectric-dependent PBE0 edges for the vibrating glass. The channel is two mirrored halves, whose backs are capped with hydrogen and face each other across a gap.", "check_against_measurements": {"summary": "Barriers for holes were compared with 18 photoemission values from three groups, mostly of simple oxides on GaN. A change of insulator within one group's values was 0.63 eV off, against 1.03 eV for predicting no change, but among the metal oxides alone it was hardly better than predicting no change. Barriers for electrons failed the same check (1.6 eV off, no better than no change), and oxynitrides, the interface's own dipole and the other properties are unchecked.", "properties": {"barrier for holes": {"bar": "missed, with an error in a change of 0.63 eV, where 0.5 was allowed and predicting no change gives 1.03", "least_change_taken_as_resolved": "0.65 eV"}}, "failed": {"barrier for electrons": "an error in a change of 1.63 eV, against a bar of 0.50 and 1.60 for predicting no change"}}, "known_limit": "Against 12 measured cases on GaN and SiC, ten of this method's conduction edges were within about 0.8 eV, as often high as low. MgO's was about 3 eV too low, and that of an oxide of Al and Ti 1.5 eV too high. So a change in the barrier for electrons between insulators was no better than predicting none.", "caveats": ["By our own rule, a cell is partly crystallised if its cations' strongest Bragg peak is over half a perfect crystal's. Glassy ones have 0.15 to 0.4 of it, and some lie between.", "The hybrid's gaps of these glasses can miss those of real films by about 2 eV either way. Silica's is 9.9 eV against a measured 8.9 (Afanas'ev and Stesmans, 2000), and MgO's barriers on GaN are 2.3 eV for holes and 0.1 for electrons, against a measured 1.2 and 2.8 (Supardan and colleagues, 2019)."], "quench_ps": 13.8, "partly_crystallised": true, "strongest_bragg_peak_of_the_cations": 0.517, "barriers_ev": {"electrons": 0.449, "holes": 2.29}, "r2scan_gap_at_one_k_point_ev": 2.959, "largest_force_left_ev_angstrom": 0.125, "structure_from_learned_potential": {"lattice_angstrom": [[9.228, 5.328, 0.0], [-9.228, 5.328, 0.0], [0.0, 0.0, 43.641]], "sites_fractional": [["Si", 0.0021, 0.5067, 0.6285], ["Si", 0.1709, 0.8376, 0.6276], ["Si", 0.0042, 0.0023, 0.6304], ["Si", 0.1636, 0.3339, 0.6272], ["Si", 0.3346, 0.6674, 0.6267], ["Si", 0.3347, 0.1689, 0.6289], ["Si", 0.4989, 0.5032, 0.6272], ["Si", 0.6673, 0.8349, 0.6289], ["Si", 0.5037, 0.0042, 0.6287], ["Si", 0.6677, 0.3336, 0.627], ["Si", 0.8281, 0.6671, 0.6294], ["Si", 0.8368, 0.1706, 0.6289], ["C", 0.1686, 0.67, 0.6133], ["C", 0.3369, 0.0042, 0.6138], ["C", 0.1677, 0.1679, 0.6143], ["C", 0.3315, 0.4995, 0.6128], ["C", 0.5018, 0.8363, 0.6141], ["C", 0.5003, 0.3352, 0.614], ["C", 0.666, 0.6695, 0.6135], ["C", 0.8363, 0.0024, 0.6152], ["C", 0.6696, 0.1679, 0.6135], ["C", 0.8337, 0.5033, 0.6141], ["C", 0.9995, 0.8336, 0.6151], ["C", 0.999, 0.3373, 0.6139], ["Si", 0.1667, 0.6671, 0.5702], ["Si", 0.3341, 0.0009, 0.5705], ["Si", 0.1667, 0.1664, 0.5707], ["Si", 0.3329, 0.4997, 0.5699], ["Si", 0.5005, 0.8341, 0.5705], ["Si", 0.4997, 0.3334, 0.5704], ["Si", 0.6668, 0.6674, 0.5703], ["Si", 0.834, 0.0004, 0.5711], ["Si", 0.6673, 0.1666, 0.5703], ["Si", 0.8336, 0.5009, 0.5706], ["Si", 0.9995, 0.8333, 0.571], ["Si", 0.9993, 0.3339, 0.5704], ["C", 0.1667, 0.5, 0.556], ["C", 0.3333, 0.8333, 0.556], ["C", 0.1667, 1.0, 0.556], ["C", 0.3333, 0.3333, 0.556], ["C", 0.5, 0.6667, 0.556], ["C", 0.5, 0.1667, 0.556], ["C", 0.6667, 0.5, 0.556], ["C", 0.8333, 0.8333, 0.556], ["C", 0.6667, 1.0, 0.556], ["C", 0.8333, 0.3333, 0.556], ["C", 0.0, 0.6667, 0.556], ["C", 0.0, 0.1667, 0.556], ["Si", 0.1667, 0.5, 0.5126], ["Si", 0.3333, 0.8333, 0.5126], ["Si", 0.1667, 1.0, 0.5126], ["Si", 0.3333, 0.3333, 0.5126], ["Si", 0.5, 0.6667, 0.5126], ["Si", 0.5, 0.1667, 0.5126], ["Si", 0.6667, 0.5, 0.5126], ["Si", 0.8333, 0.8333, 0.5126], ["Si", 0.6667, 1.0, 0.5126], ["Si", 0.8333, 0.3333, 0.5126], ["Si", 0.0, 0.6667, 0.5126], ["Si", 0.0, 0.1667, 0.5126], ["C", 0.1667, 0.6667, 0.4981], ["C", 0.3333, 0.0, 0.4981], ["C", 0.1667, 0.1667, 0.4981], ["C", 0.3333, 0.5, 0.4981], ["C", 0.5, 0.8333, 0.4981], ["C", 0.5, 0.3333, 0.4981], ["C", 0.6667, 0.6667, 0.4981], ["C", 0.8333, 0.0, 0.4981], ["C", 0.6667, 0.1667, 0.4981], ["C", 0.8333, 0.5, 0.4981], ["C", 0.0, 0.8333, 0.4981], ["C", 0.0, 0.3333, 0.4981], ["Si", 0.1667, 0.6667, 0.4549], ["Si", 0.3333, 0.0, 0.4549], ["Si", 0.1667, 0.1667, 0.4549], ["Si", 0.3333, 0.5, 0.4549], ["Si", 0.5, 0.8333, 0.4549], ["Si", 0.5, 0.3333, 0.4549], ["Si", 0.6667, 0.6667, 0.4549], ["Si", 0.8333, 0.0, 0.4549], ["Si", 0.6667, 0.1667, 0.4549], ["Si", 0.8333, 0.5, 0.4549], ["Si", 0.0, 0.8333, 0.4549], ["Si", 0.0, 0.3333, 0.4549], ["C", 1.0, 0.5, 0.4406], ["C", 0.1667, 0.8333, 0.4406], ["C", 0.0, 0.0, 0.4406], ["C", 0.1667, 0.3333, 0.4406], ["C", 0.3333, 0.6667, 0.4406], ["C", 0.3333, 0.1667, 0.4406], ["C", 0.5, 0.5, 0.4406], ["C", 0.6667, 0.8333, 0.4406], ["C", 0.5, 1.0, 0.4406], ["C", 0.6667, 0.3333, 0.4406], ["C", 0.8333, 0.6667, 0.4406], ["C", 0.8333, 0.1667, 0.4406], ["Si", 1.0, 0.5, 0.3972], ["Si", 0.1667, 0.8333, 0.3972], ["Si", 0.0, 0.0, 0.3972], ["Si", 0.1667, 0.3333, 0.3972], ["Si", 0.3333, 0.6667, 0.3972], ["Si", 0.3333, 0.1667, 0.3972], ["Si", 0.5, 0.5, 0.3972], ["Si", 0.6667, 0.8333, 0.3972], ["Si", 0.5, 1.0, 0.3972], ["Si", 0.6667, 0.3333, 0.3972], ["Si", 0.8333, 0.6667, 0.3972], ["Si", 0.8333, 0.1667, 0.3972], ["C", 0.1667, 0.6667, 0.3827], ["C", 0.3333, 0.0, 0.3827], ["C", 0.1667, 0.1667, 0.3827], ["C", 0.3333, 0.5, 0.3827], ["C", 0.5, 0.8333, 0.3827], ["C", 0.5, 0.3333, 0.3827], ["C", 0.6667, 0.6667, 0.3827], ["C", 0.8333, 0.0, 0.3827], ["C", 0.6667, 0.1667, 0.3827], ["C", 0.8333, 0.5, 0.3827], ["C", 0.0, 0.8333, 0.3827], ["C", 0.0, 0.3333, 0.3827], ["H", 0.1667, 0.6667, 0.3582], ["H", 0.3333, 0.0, 0.3582], ["H", 0.1667, 0.1667, 0.3582], ["H", 0.3333, 0.5, 0.3582], ["H", 0.5, 0.8333, 0.3582], ["H", 0.5, 0.3333, 0.3582], ["H", 0.6667, 0.6667, 0.3582], ["H", 0.8333, 0.0, 0.3582], ["H", 0.6667, 0.1667, 0.3582], ["H", 0.8333, 0.5, 0.3582], ["H", 0.0, 0.8333, 0.3582], ["H", 0.0, 0.3333, 0.3582], ["Si", 0.0022, 0.5047, 0.0009], ["Si", 0.1697, 0.8381, 0.0006], ["Si", 0.0028, 0.0019, 0.0004], ["Si", 0.1659, 0.3349, 0.0008], ["Si", 0.3327, 0.6663, 0.9988], ["Si", 0.3369, 0.178, 0.9997], ["Si", 0.5095, 0.5085, 0.0018], ["Si", 0.6681, 0.84, 0.999], ["Si", 0.5013, 0.0057, 0.9992], ["Si", 0.672, 0.3392, 0.9987], ["Si", 0.8385, 0.6718, 0.9994], ["Si", 0.8359, 0.1698, 0.9987], ["C", 0.1694, 0.6705, 0.0146], ["C", 0.3362, 0.0077, 0.0136], ["C", 0.1679, 0.17, 0.0146], ["C", 0.336, 0.5011, 0.014], ["C", 0.5003, 0.8369, 0.0132], ["C", 0.5061, 0.3391, 0.0146], ["C", 0.6737, 0.6762, 0.0142], ["C", 0.8352, 0.0037, 0.0137], ["C", 0.6697, 0.1707, 0.0133], ["C", 0.8349, 0.5044, 0.0143], ["C", 0.0024, 0.8357, 0.0148], ["C", 0.0006, 0.3359, 0.0142], ["Si", 0.1672, 0.6674, 0.0577], ["Si", 0.334, 0.0015, 0.0573], ["Si", 0.167, 0.1671, 0.0578], ["Si", 0.3335, 0.5001, 0.0576], ["Si", 0.5, 0.834, 0.0571], ["Si", 0.5012, 0.334, 0.0577], ["Si", 0.6683, 0.6688, 0.0577], ["Si", 0.8333, 0.0005, 0.0573], ["Si", 0.6673, 0.1674, 0.0571], ["Si", 0.8332, 0.5008, 0.0576], ["Si", 0.0001, 0.8332, 0.0578], ["Si", 0.9998, 0.3334, 0.0577], ["C", 0.1667, 0.5, 0.072], ["C", 0.3333, 0.8333, 0.072], ["C", 0.1667, 1.0, 0.072], ["C", 0.3333, 0.3333, 0.072], ["C", 0.5, 0.6667, 0.072], ["C", 0.5, 0.1667, 0.072], ["C", 0.6667, 0.5, 0.072], ["C", 0.8333, 0.8333, 0.072], ["C", 0.6667, 1.0, 0.072], ["C", 0.8333, 0.3333, 0.072], ["C", 0.0, 0.6667, 0.072], ["C", 0.0, 0.1667, 0.072], ["Si", 0.1667, 0.5, 0.1154], ["Si", 0.3333, 0.8333, 0.1154], ["Si", 0.1667, 1.0, 0.1154], ["Si", 0.3333, 0.3333, 0.1154], ["Si", 0.5, 0.6667, 0.1154], ["Si", 0.5, 0.1667, 0.1154], ["Si", 0.6667, 0.5, 0.1154], ["Si", 0.8333, 0.8333, 0.1154], ["Si", 0.6667, 1.0, 0.1154], ["Si", 0.8333, 0.3333, 0.1154], ["Si", 0.0, 0.6667, 0.1154], ["Si", 0.0, 0.1667, 0.1154], ["C", 0.1667, 0.6667, 0.1298], ["C", 0.3333, 0.0, 0.1298], ["C", 0.1667, 0.1667, 0.1298], ["C", 0.3333, 0.5, 0.1298], ["C", 0.5, 0.8333, 0.1298], ["C", 0.5, 0.3333, 0.1298], ["C", 0.6667, 0.6667, 0.1298], ["C", 0.8333, 0.0, 0.1298], ["C", 0.6667, 0.1667, 0.1298], ["C", 0.8333, 0.5, 0.1298], ["C", 0.0, 0.8333, 0.1298], ["C", 0.0, 0.3333, 0.1298], ["Si", 0.1667, 0.6667, 0.1731], ["Si", 0.3333, 0.0, 0.1731], ["Si", 0.1667, 0.1667, 0.1731], ["Si", 0.3333, 0.5, 0.1731], ["Si", 0.5, 0.8333, 0.1731], ["Si", 0.5, 0.3333, 0.1731], ["Si", 0.6667, 0.6667, 0.1731], ["Si", 0.8333, 0.0, 0.1731], ["Si", 0.6667, 0.1667, 0.1731], ["Si", 0.8333, 0.5, 0.1731], ["Si", 0.0, 0.8333, 0.1731], ["Si", 0.0, 0.3333, 0.1731], ["C", 1.0, 0.5, 0.1874], ["C", 0.1667, 0.8333, 0.1874], ["C", 0.0, 0.0, 0.1874], ["C", 0.1667, 0.3333, 0.1874], ["C", 0.3333, 0.6667, 0.1874], ["C", 0.3333, 0.1667, 0.1874], ["C", 0.5, 0.5, 0.1874], ["C", 0.6667, 0.8333, 0.1874], ["C", 0.5, 1.0, 0.1874], ["C", 0.6667, 0.3333, 0.1874], ["C", 0.8333, 0.6667, 0.1874], ["C", 0.8333, 0.1667, 0.1874], ["Si", 1.0, 0.5, 0.2308], ["Si", 0.1667, 0.8333, 0.2308], ["Si", 0.0, 0.0, 0.2308], ["Si", 0.1667, 0.3333, 0.2308], ["Si", 0.3333, 0.6667, 0.2308], ["Si", 0.3333, 0.1667, 0.2308], ["Si", 0.5, 0.5, 0.2308], ["Si", 0.6667, 0.8333, 0.2308], ["Si", 0.5, 1.0, 0.2308], ["Si", 0.6667, 0.3333, 0.2308], ["Si", 0.8333, 0.6667, 0.2308], ["Si", 0.8333, 0.1667, 0.2308], ["C", 0.1667, 0.6667, 0.2452], ["C", 0.3333, 0.0, 0.2452], ["C", 0.1667, 0.1667, 0.2452], ["C", 0.3333, 0.5, 0.2452], ["C", 0.5, 0.8333, 0.2452], ["C", 0.5, 0.3333, 0.2452], ["C", 0.6667, 0.6667, 0.2452], ["C", 0.8333, 0.0, 0.2452], ["C", 0.6667, 0.1667, 0.2452], ["C", 0.8333, 0.5, 0.2452], ["C", 0.0, 0.8333, 0.2452], ["C", 0.0, 0.3333, 0.2452], ["H", 0.1667, 0.6667, 0.2698], ["H", 0.3333, 0.0, 0.2698], ["H", 0.1667, 0.1667, 0.2698], ["H", 0.3333, 0.5, 0.2698], ["H", 0.5, 0.8333, 0.2698], ["H", 0.5, 0.3333, 0.2698], ["H", 0.6667, 0.6667, 0.2698], ["H", 0.8333, 0.0, 0.2698], ["H", 0.6667, 0.1667, 0.2698], ["H", 0.8333, 0.5, 0.2698], ["H", 0.0, 0.8333, 0.2698], ["H", 0.0, 0.3333, 0.2698], ["O", 0.4658, 0.505, 0.7849], ["O", 0.5244, 0.5785, 0.8567], ["O", 0.0821, 0.7621, 0.7165], ["Zr", 0.632, 0.6475, 0.6999], ["O", 0.045, 0.6795, 0.9134], ["O", 0.8019, 0.6533, 0.667], ["O", 0.2152, 0.2992, 0.7955], ["O", 0.1702, 0.842, 0.9631], ["O", 0.645, 0.8479, 0.724], ["O", 0.6531, 0.8341, 0.7828], ["Zr", 0.995, 0.2303, 0.8018], ["Zr", 0.8424, 0.9162, 0.7517], ["O", 0.0375, 0.9554, 0.7381], ["O", 0.3366, 0.0769, 0.7245], ["Zr", 0.23, 0.16, 0.8823], ["O", 0.8666, 0.8046, 0.9059], ["Mg", 0.3125, 0.9747, 0.7648], ["Zr", 0.5093, 0.2308, 0.6993], ["O", 0.5228, 0.0174, 0.6664], ["O", 0.907, 0.5064, 0.786], ["O", 0.3913, 0.2677, 0.8484], ["O", 0.076, 0.0288, 0.8504], ["Zr", 0.58, 0.4312, 0.8702], ["O", 0.6167, 0.1585, 0.9059], ["Zr", 0.0313, 0.2774, 0.7056], ["Zr", 0.0495, 0.907, 0.8112], ["O", 0.2604, 0.0701, 0.7978], ["O", 0.0344, 0.3268, 0.7597], ["O", 0.416, 0.8335, 0.9079], ["Zr", 0.858, 0.4967, 0.9312], ["O", 0.9931, 0.5022, 0.9637], ["O", 0.8138, 0.798, 0.8412], ["Zr", 0.6327, 0.6749, 0.8147], ["O", 0.8143, 0.0989, 0.9007], ["O", 0.3486, 0.2098, 0.9625], ["Zr", 0.4651, 0.7721, 0.7538], ["O", 0.9574, 0.0233, 0.7917], ["O", 0.7863, 0.4328, 0.865], ["O", 0.7799, 0.1617, 0.7846], ["Zr", 0.3523, 0.3969, 0.9363], ["O", 0.1531, 0.3345, 0.6646], ["Mg", 0.2427, 0.7423, 0.9363], ["O", 0.6653, 0.8343, 0.667], ["Zr", 0.9431, 0.6714, 0.7529], ["O", 0.4373, 0.5835, 0.7257], ["Zr", 0.6726, 0.6913, 0.9293], ["O", 0.6332, 0.4743, 0.8227], ["Zr", 0.2647, 0.4299, 0.7572], ["O", 0.0205, 0.4081, 0.8269], ["O", 0.2795, 0.6174, 0.7773], ["Zr", 0.1488, 0.9766, 0.6998], ["O", 0.6653, 0.845, 0.9604], ["O", 0.0093, 0.9966, 0.9633], ["Mg", 0.8229, 0.4973, 0.6863], ["O", 0.5285, 0.5254, 0.9643], ["O", 0.005, 0.5233, 0.6662], ["Zr", 0.863, 0.9517, 0.8734], ["O", 0.5527, 0.815, 0.8372], ["O", 0.1301, 0.7873, 0.7813], ["O", 0.8358, 0.1034, 0.8419], ["O", 0.8424, 0.6735, 0.9608], ["O", 0.2399, 0.0102, 0.9071], ["Zr", 0.7543, 0.3119, 0.76], ["Mg", 0.8367, 0.5453, 0.8244], ["Zr", 0.6142, 0.9794, 0.9259], ["O", 0.4909, 0.5138, 0.6644], ["O", 0.372, 0.8237, 0.7213], ["O", 0.5878, 0.4322, 0.7113], ["O", 0.3217, 0.6532, 0.9622], ["O", 0.0297, 0.0716, 0.9063], ["O", 0.1591, 0.3279, 0.9623], ["O", 0.2436, 0.6429, 0.854], ["Zr", 0.4377, 0.7034, 0.8751], ["O", 0.023, 0.006, 0.6679], ["Mg", 0.4895, 0.1855, 0.936], ["O", 0.4638, 0.9333, 0.7808], ["Mg", 0.3196, 0.48, 0.6878], ["O", 0.6531, 0.8354, 0.8971], ["O", 0.5659, 0.2756, 0.775], ["Zr", 0.7656, 0.2292, 0.8705], ["O", 0.8699, 0.0882, 0.7228], ["O", 0.7922, 0.7155, 0.7305], ["O", 0.862, 0.4766, 0.7288], ["O", 0.6687, 0.3278, 0.6644], ["Mg", 0.0487, 0.5895, 0.8741], ["Zr", 0.6758, 0.0156, 0.6953], ["O", 0.844, 0.17, 0.6674], ["O", 0.3291, 0.6572, 0.6642], ["Zr", 0.0531, 0.8901, 0.9302], ["Zr", 0.1999, 0.6873, 0.6951], ["O", 0.46, 0.5831, 0.9124], ["O", 0.8555, 0.7409, 0.7877], ["O", 0.3379, 0.1631, 0.667], ["O", 0.9445, 0.383, 0.9047], ["O", 0.6794, 0.3452, 0.9607], ["O", 0.8404, 0.1649, 0.9607], ["O", 0.6013, 0.1364, 0.8407], ["O", 0.1987, 0.3301, 0.9021], ["O", 0.2102, 0.2852, 0.7202], ["Zr", 0.1347, 0.6135, 0.8103], ["Zr", 0.6233, 0.0041, 0.8127], ["O", 0.5042, 0.0178, 0.9612], ["O", 0.1861, 0.8454, 0.6652], ["O", 0.6936, 0.5242, 0.9108], ["O", 0.0323, 0.6992, 0.8368], ["Zr", 0.9977, 0.2381, 0.926], ["Zr", 0.4176, 0.2976, 0.8021], ["O", 0.1607, 0.4991, 0.7147], ["O", 0.4314, 0.3008, 0.9064], ["O", 0.6546, 0.1738, 0.7206]]}, "structure_after_r2scan": {"lattice_angstrom": [[9.228, 5.328, 0.0], [-9.228, 5.328, 0.0], [0.0, 0.0, 43.641]], "sites_fractional": [["Si", 0.9991, 0.5023, 0.6282], ["Si", 0.1688, 0.8337, 0.6276], ["Si", 0.0026, 0.9992, 0.6302], ["Si", 0.1618, 0.3301, 0.6269], ["Si", 0.3319, 0.6638, 0.627], ["Si", 0.3329, 0.1655, 0.6286], ["Si", 0.4965, 0.4998, 0.627], ["Si", 0.6655, 0.8314, 0.6285], ["Si", 0.5016, 0.0004, 0.6286], ["Si", 0.6654, 0.3295, 0.627], ["Si", 0.8254, 0.6628, 0.6294], ["Si", 0.8348, 0.1668, 0.6286], ["C", 0.1665, 0.6667, 0.6133], ["C", 0.3348, 0.0006, 0.6138], ["C", 0.1661, 0.1649, 0.6141], ["C", 0.3295, 0.4968, 0.6128], ["C", 0.4994, 0.8326, 0.6142], ["C", 0.4988, 0.3326, 0.614], ["C", 0.6642, 0.6662, 0.6134], ["C", 0.8348, 0.9993, 0.6151], ["C", 0.6677, 0.1646, 0.6134], ["C", 0.8313, 0.4996, 0.614], ["C", 0.9976, 0.8303, 0.6153], ["C", 0.9974, 0.3339, 0.6137], ["Si", 0.1664, 0.6665, 0.5702], ["Si", 0.3339, 0.0002, 0.5705], ["Si", 0.1666, 0.1659, 0.5706], ["Si", 0.3325, 0.4992, 0.5699], ["Si", 0.4999, 0.8333, 0.5706], ["Si", 0.4994, 0.333, 0.5705], ["Si", 0.6665, 0.6668, 0.5703], ["Si", 0.8338, 0.9998, 0.571], ["Si", 0.667, 0.166, 0.5703], ["Si", 0.833, 0.5002, 0.5705], ["Si", 0.9991, 0.8326, 0.5711], ["Si", 0.999, 0.3333, 0.5704], ["C", 0.1667, 0.5, 0.556], ["C", 0.3333, 0.8333, 0.556], ["C", 0.1667, 1.0, 0.556], ["C", 0.3333, 0.3333, 0.556], ["C", 0.5, 0.6667, 0.556], ["C", 0.5, 0.1667, 0.556], ["C", 0.6667, 0.5, 0.556], ["C", 0.8333, 0.8333, 0.556], ["C", 0.6667, 1.0, 0.556], ["C", 0.8333, 0.3333, 0.556], ["C", 0.0, 0.6667, 0.556], ["C", 0.0, 0.1667, 0.556], ["Si", 0.1667, 0.5, 0.5126], ["Si", 0.3333, 0.8333, 0.5126], ["Si", 0.1667, 1.0, 0.5126], ["Si", 0.3333, 0.3333, 0.5126], ["Si", 0.5, 0.6667, 0.5126], ["Si", 0.5, 0.1667, 0.5126], ["Si", 0.6667, 0.5, 0.5126], ["Si", 0.8333, 0.8333, 0.5126], ["Si", 0.6667, 1.0, 0.5126], ["Si", 0.8333, 0.3333, 0.5126], ["Si", 0.0, 0.6667, 0.5126], ["Si", 0.0, 0.1667, 0.5126], ["C", 0.1667, 0.6667, 0.4981], ["C", 0.3333, 0.0, 0.4981], ["C", 0.1667, 0.1667, 0.4981], ["C", 0.3333, 0.5, 0.4981], ["C", 0.5, 0.8333, 0.4981], ["C", 0.5, 0.3333, 0.4981], ["C", 0.6667, 0.6667, 0.4981], ["C", 0.8333, 0.0, 0.4981], ["C", 0.6667, 0.1667, 0.4981], ["C", 0.8333, 0.5, 0.4981], ["C", 0.0, 0.8333, 0.4981], ["C", 0.0, 0.3333, 0.4981], ["Si", 0.1667, 0.6667, 0.4549], ["Si", 0.3333, 0.0, 0.4549], ["Si", 0.1667, 0.1667, 0.4549], ["Si", 0.3333, 0.5, 0.4549], ["Si", 0.5, 0.8333, 0.4549], ["Si", 0.5, 0.3333, 0.4549], ["Si", 0.6667, 0.6667, 0.4549], ["Si", 0.8333, 0.0, 0.4549], ["Si", 0.6667, 0.1667, 0.4549], ["Si", 0.8333, 0.5, 0.4549], ["Si", 0.0, 0.8333, 0.4549], ["Si", 0.0, 0.3333, 0.4549], ["C", 1.0, 0.5, 0.4406], ["C", 0.1667, 0.8333, 0.4406], ["C", 0.0, 0.0, 0.4406], ["C", 0.1667, 0.3333, 0.4406], ["C", 0.3333, 0.6667, 0.4406], ["C", 0.3333, 0.1667, 0.4406], ["C", 0.5, 0.5, 0.4406], ["C", 0.6667, 0.8333, 0.4406], ["C", 0.5, 1.0, 0.4406], ["C", 0.6667, 0.3333, 0.4406], ["C", 0.8333, 0.6667, 0.4406], ["C", 0.8333, 0.1667, 0.4406], ["Si", 1.0, 0.5, 0.3972], ["Si", 0.1667, 0.8333, 0.3972], ["Si", 0.0, 0.0, 0.3972], ["Si", 0.1667, 0.3333, 0.3972], ["Si", 0.3333, 0.6667, 0.3972], ["Si", 0.3333, 0.1667, 0.3972], ["Si", 0.5, 0.5, 0.3972], ["Si", 0.6667, 0.8333, 0.3972], ["Si", 0.5, 1.0, 0.3972], ["Si", 0.6667, 0.3333, 0.3972], ["Si", 0.8333, 0.6667, 0.3972], ["Si", 0.8333, 0.1667, 0.3972], ["C", 0.1667, 0.6667, 0.3827], ["C", 0.3333, 0.0, 0.3827], ["C", 0.1667, 0.1667, 0.3827], ["C", 0.3333, 0.5, 0.3827], ["C", 0.5, 0.8333, 0.3827], ["C", 0.5, 0.3333, 0.3827], ["C", 0.6667, 0.6667, 0.3827], ["C", 0.8333, 0.0, 0.3827], ["C", 0.6667, 0.1667, 0.3827], ["C", 0.8333, 0.5, 0.3827], ["C", 0.0, 0.8333, 0.3827], ["C", 0.0, 0.3333, 0.3827], ["H", 0.1667, 0.6667, 0.3582], ["H", 0.3333, 0.0, 0.3582], ["H", 0.1667, 0.1667, 0.3582], ["H", 0.3333, 0.5, 0.3582], ["H", 0.5, 0.8333, 0.3582], ["H", 0.5, 0.3333, 0.3582], ["H", 0.6667, 0.6667, 0.3582], ["H", 0.8333, 0.0, 0.3582], ["H", 0.6667, 0.1667, 0.3582], ["H", 0.8333, 0.5, 0.3582], ["H", 0.0, 0.8333, 0.3582], ["H", 0.0, 0.3333, 0.3582], ["Si", 0.0004, 0.5022, 0.001], ["Si", 0.1674, 0.8349, 0.0005], ["Si", 0.0013, 0.9999, 0.0001], ["Si", 0.1646, 0.3327, 0.0006], ["Si", 0.331, 0.6652, 0.9987], ["Si", 0.3353, 0.1736, 1.0], ["Si", 0.506, 0.5043, 0.0017], ["Si", 0.6659, 0.8363, 0.9987], ["Si", 0.5001, 0.0022, 0.9992], ["Si", 0.6699, 0.3357, 0.9992], ["Si", 0.8358, 0.6687, 0.9993], ["Si", 0.8346, 0.167, 0.999], ["C", 0.1674, 0.6683, 0.0147], ["C", 0.3346, 0.0041, 0.0135], ["C", 0.1665, 0.1676, 0.0145], ["C", 0.3343, 0.4995, 0.0139], ["C", 0.4993, 0.8345, 0.0132], ["C", 0.504, 0.3362, 0.0147], ["C", 0.6708, 0.6725, 0.014], ["C", 0.8336, 0.0006, 0.0135], ["C", 0.6682, 0.1679, 0.0134], ["C", 0.8333, 0.5021, 0.0144], ["C", 0.0005, 0.8337, 0.0145], ["C", 0.9997, 0.3341, 0.0142], ["Si", 0.1668, 0.667, 0.0576], ["Si", 0.3337, 0.0008, 0.0573], ["Si", 0.1666, 0.1667, 0.0577], ["Si", 0.3331, 0.4997, 0.0575], ["Si", 0.4998, 0.8335, 0.057], ["Si", 0.5009, 0.3335, 0.0577], ["Si", 0.6679, 0.6682, 0.0575], ["Si", 0.8329, 0.9998, 0.0572], ["Si", 0.667, 0.1668, 0.0572], ["Si", 0.8329, 0.5004, 0.0576], ["Si", 0.9997, 0.8329, 0.0576], ["Si", 0.9997, 0.3331, 0.0576], ["C", 0.1667, 0.5, 0.072], ["C", 0.3333, 0.8333, 0.072], ["C", 0.1667, 1.0, 0.072], ["C", 0.3333, 0.3333, 0.072], ["C", 0.5, 0.6667, 0.072], ["C", 0.5, 0.1667, 0.072], ["C", 0.6667, 0.5, 0.072], ["C", 0.8333, 0.8333, 0.072], ["C", 0.6667, 1.0, 0.072], ["C", 0.8333, 0.3333, 0.072], ["C", 0.0, 0.6667, 0.072], ["C", 0.0, 0.1667, 0.072], ["Si", 0.1667, 0.5, 0.1154], ["Si", 0.3333, 0.8333, 0.1154], ["Si", 0.1667, 1.0, 0.1154], ["Si", 0.3333, 0.3333, 0.1154], ["Si", 0.5, 0.6667, 0.1154], ["Si", 0.5, 0.1667, 0.1154], ["Si", 0.6667, 0.5, 0.1154], ["Si", 0.8333, 0.8333, 0.1154], ["Si", 0.6667, 1.0, 0.1154], ["Si", 0.8333, 0.3333, 0.1154], ["Si", 0.0, 0.6667, 0.1154], ["Si", 0.0, 0.1667, 0.1154], ["C", 0.1667, 0.6667, 0.1298], ["C", 0.3333, 0.0, 0.1298], ["C", 0.1667, 0.1667, 0.1298], ["C", 0.3333, 0.5, 0.1298], ["C", 0.5, 0.8333, 0.1298], ["C", 0.5, 0.3333, 0.1298], ["C", 0.6667, 0.6667, 0.1298], ["C", 0.8333, 0.0, 0.1298], ["C", 0.6667, 0.1667, 0.1298], ["C", 0.8333, 0.5, 0.1298], ["C", 0.0, 0.8333, 0.1298], ["C", 0.0, 0.3333, 0.1298], ["Si", 0.1667, 0.6667, 0.1731], ["Si", 0.3333, 0.0, 0.1731], ["Si", 0.1667, 0.1667, 0.1731], ["Si", 0.3333, 0.5, 0.1731], ["Si", 0.5, 0.8333, 0.1731], ["Si", 0.5, 0.3333, 0.1731], ["Si", 0.6667, 0.6667, 0.1731], ["Si", 0.8333, 0.0, 0.1731], ["Si", 0.6667, 0.1667, 0.1731], ["Si", 0.8333, 0.5, 0.1731], ["Si", 0.0, 0.8333, 0.1731], ["Si", 0.0, 0.3333, 0.1731], ["C", 1.0, 0.5, 0.1874], ["C", 0.1667, 0.8333, 0.1874], ["C", 0.0, 0.0, 0.1874], ["C", 0.1667, 0.3333, 0.1874], ["C", 0.3333, 0.6667, 0.1874], ["C", 0.3333, 0.1667, 0.1874], ["C", 0.5, 0.5, 0.1874], ["C", 0.6667, 0.8333, 0.1874], ["C", 0.5, 1.0, 0.1874], ["C", 0.6667, 0.3333, 0.1874], ["C", 0.8333, 0.6667, 0.1874], ["C", 0.8333, 0.1667, 0.1874], ["Si", 1.0, 0.5, 0.2308], ["Si", 0.1667, 0.8333, 0.2308], ["Si", 0.0, 0.0, 0.2308], ["Si", 0.1667, 0.3333, 0.2308], ["Si", 0.3333, 0.6667, 0.2308], ["Si", 0.3333, 0.1667, 0.2308], ["Si", 0.5, 0.5, 0.2308], ["Si", 0.6667, 0.8333, 0.2308], ["Si", 0.5, 1.0, 0.2308], ["Si", 0.6667, 0.3333, 0.2308], ["Si", 0.8333, 0.6667, 0.2308], ["Si", 0.8333, 0.1667, 0.2308], ["C", 0.1667, 0.6667, 0.2452], ["C", 0.3333, 0.0, 0.2452], ["C", 0.1667, 0.1667, 0.2452], ["C", 0.3333, 0.5, 0.2452], ["C", 0.5, 0.8333, 0.2452], ["C", 0.5, 0.3333, 0.2452], ["C", 0.6667, 0.6667, 0.2452], ["C", 0.8333, 0.0, 0.2452], ["C", 0.6667, 0.1667, 0.2452], ["C", 0.8333, 0.5, 0.2452], ["C", 0.0, 0.8333, 0.2452], ["C", 0.0, 0.3333, 0.2452], ["H", 0.1667, 0.6667, 0.2698], ["H", 0.3333, 0.0, 0.2698], ["H", 0.1667, 0.1667, 0.2698], ["H", 0.3333, 0.5, 0.2698], ["H", 0.5, 0.8333, 0.2698], ["H", 0.5, 0.3333, 0.2698], ["H", 0.6667, 0.6667, 0.2698], ["H", 0.8333, 0.0, 0.2698], ["H", 0.6667, 0.1667, 0.2698], ["H", 0.8333, 0.5, 0.2698], ["H", 0.0, 0.8333, 0.2698], ["H", 0.0, 0.3333, 0.2698], ["O", 0.4561, 0.4823, 0.7848], ["O", 0.51, 0.555, 0.8567], ["O", 0.0602, 0.7413, 0.7146], ["Zr", 0.6266, 0.6369, 0.6995], ["O", 0.036, 0.666, 0.9131], ["O", 0.7967, 0.6452, 0.667], ["O", 0.2064, 0.2747, 0.7948], ["O", 0.1642, 0.8356, 0.9629], ["O", 0.6345, 0.8363, 0.7237], ["O", 0.643, 0.8122, 0.7824], ["Zr", 0.9883, 0.2096, 0.8014], ["Zr", 0.8336, 0.9007, 0.7514], ["O", 0.028, 0.9392, 0.7377], ["O", 0.3287, 0.061, 0.7234], ["Zr", 0.2215, 0.1405, 0.8819], ["O", 0.8564, 0.788, 0.9059], ["Mg", 0.3046, 0.9515, 0.7633], ["Zr", 0.5032, 0.2187, 0.6987], ["O", 0.5195, 0.011, 0.6664], ["O", 0.8981, 0.4855, 0.7861], ["O", 0.3836, 0.2459, 0.8481], ["O", 0.0667, 0.0084, 0.8496], ["Zr", 0.5723, 0.4112, 0.8699], ["O", 0.6114, 0.1458, 0.9055], ["Zr", 0.028, 0.2617, 0.7049], ["Zr", 0.0434, 0.8879, 0.8107], ["O", 0.2527, 0.0467, 0.7971], ["O", 0.0287, 0.3076, 0.7591], ["O", 0.407, 0.8193, 0.9068], ["Zr", 0.8532, 0.4831, 0.9311], ["O", 0.9899, 0.4987, 0.9638], ["O", 0.8004, 0.7727, 0.8416], ["Zr", 0.6199, 0.6533, 0.8147], ["O", 0.805, 0.0806, 0.9007], ["O", 0.347, 0.2004, 0.9626], ["Zr", 0.4549, 0.7545, 0.7536], ["O", 0.9472, 0.0015, 0.7915], ["O", 0.7823, 0.4178, 0.8644], ["O", 0.7731, 0.1406, 0.784], ["Zr", 0.3465, 0.3788, 0.9362], ["O", 0.1506, 0.328, 0.6642], ["Mg", 0.2337, 0.7342, 0.9356], ["O", 0.6634, 0.8298, 0.6665], ["Zr", 0.9326, 0.6523, 0.7528], ["O", 0.4305, 0.5694, 0.7259], ["Zr", 0.6631, 0.6762, 0.9293], ["O", 0.6235, 0.4547, 0.8228], ["Zr", 0.2589, 0.4106, 0.7571], ["O", 0.0126, 0.3854, 0.8261], ["O", 0.2721, 0.5965, 0.7777], ["Zr", 0.1409, 0.964, 0.6993], ["O", 0.6607, 0.8361, 0.96], ["O", 0.0064, 0.996, 0.9627], ["Mg", 0.8182, 0.489, 0.6864], ["O", 0.5211, 0.5149, 0.964], ["O", 0.9989, 0.5158, 0.6658], ["Zr", 0.8525, 0.9318, 0.8727], ["O", 0.542, 0.7942, 0.8369], ["O", 0.1219, 0.765, 0.7796], ["O", 0.8296, 0.0847, 0.8418], ["O", 0.8373, 0.6694, 0.9606], ["O", 0.2246, 0.9875, 0.9063], ["Zr", 0.7467, 0.2921, 0.76], ["Mg", 0.8286, 0.5347, 0.8236], ["Zr", 0.6026, 0.9618, 0.9253], ["O", 0.4858, 0.5099, 0.6642], ["O", 0.3495, 0.8042, 0.7236], ["O", 0.581, 0.4212, 0.7103], ["O", 0.3202, 0.6566, 0.9623], ["O", 0.0197, 0.0532, 0.9052], ["O", 0.1578, 0.323, 0.9621], ["O", 0.2326, 0.6221, 0.8536], ["Zr", 0.4268, 0.6832, 0.8749], ["O", 0.0197, 0.0022, 0.6678], ["Mg", 0.4946, 0.1805, 0.937], ["O", 0.457, 0.9156, 0.7812], ["Mg", 0.3141, 0.4729, 0.6877], ["O", 0.6425, 0.8175, 0.8968], ["O", 0.559, 0.2562, 0.7749], ["Zr", 0.7613, 0.2129, 0.8703], ["O", 0.8645, 0.0732, 0.7221], ["O", 0.7808, 0.6993, 0.7312], ["O", 0.8512, 0.4586, 0.7289], ["O", 0.6653, 0.3209, 0.6643], ["Mg", 0.0403, 0.578, 0.8736], ["Zr", 0.6739, 0.0064, 0.6945], ["O", 0.8407, 0.1641, 0.6672], ["O", 0.3232, 0.6517, 0.6645], ["Zr", 0.0411, 0.8768, 0.9307], ["Zr", 0.1862, 0.6718, 0.6949], ["O", 0.4489, 0.5669, 0.9127], ["O", 0.8477, 0.7194, 0.7881], ["O", 0.3358, 0.1584, 0.6666], ["O", 0.9367, 0.3656, 0.9053], ["O", 0.6763, 0.3388, 0.9612], ["O", 0.8398, 0.1617, 0.9611], ["O", 0.5971, 0.1185, 0.8406], ["O", 0.1913, 0.3102, 0.9024], ["O", 0.2069, 0.2702, 0.7196], ["Zr", 0.124, 0.5907, 0.8097], ["Zr", 0.6161, 0.9846, 0.8126], ["O", 0.5029, 0.0114, 0.9611], ["O", 0.1827, 0.8378, 0.6653], ["O", 0.6844, 0.5073, 0.9108], ["O", 0.0267, 0.6838, 0.8358], ["Zr", 0.9899, 0.2184, 0.9264], ["Zr", 0.4088, 0.2741, 0.802], ["O", 0.1522, 0.4833, 0.7141], ["O", 0.4238, 0.2817, 0.9061], ["O", 0.6472, 0.1592, 0.7204]]}, "definitions": "The barrier for holes is the channel's valence edge less the insulator's, and that for electrons is the insulator's conduction edge less the channel's. By our own rule, the glass's valence edge passes over one filled level for every 20 anions, which in oxides usually puts it 0.2 to 0.7 eV under the highest, and with nitrogen can put it further. Its conduction edge passes over up to as many empty levels that are spread over fewer than ten atoms.", "run_times": ["r²SCAN and HSE06 on the channel's crystal (8 atoms): 8 s on 16 vCPUs (Intel Xeon).", "melt, quench and vibrations of the glass with PET-MAD, 6 runs (98 atoms): 1,348 to 2,539 s each on 4 vCPUs (AMD EPYC).", "r²SCAN relaxation of the glass in the DFT code, 6 runs (98 atoms): 128 to 372 s each on 16 vCPUs (AMD EPYC, Intel Xeon).", "levels of the glass in the DFT code, once with HSE06 and twice with dielectric-dependent PBE0, 6 runs (98 atoms): 221 to 658 s each on 16 vCPUs (AMD EPYC, Intel Xeon).", "melt and quench of the insulator on the channel with PET-MAD, 10 runs (278 atoms): 1,064 to 1,774 s each on 16 vCPUs (AMD EPYC).", "r²SCAN relaxation of the stack in the DFT code, 10 runs (374 atoms): 166 to 396 s each on 16 vCPUs (AMD EPYC, Intel Xeon)."]}